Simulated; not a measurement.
{"formula": "Fe2Co", "space_group": "P-3m1", "property": "relaxed structure and formation energy", "method": {"name": "r²SCAN", "program": "dft", "known_error": "On magnetic metals in our tests, it missed measured formation enthalpies by 0.08 eV per atom and volumes by 2% on average. Its competing phases and elements may have used any of our builds. Put on one zero, their energies agreed within 0.13 meV per atom in nine of ten, but about one magnetic run in fifty ended in another state."}, "notes": ["A learned potential took the relaxation's first steps, and DFT finished it. No distortion of lower symmetry was looked for, except any that an order of spins or orbitals brings, so the crystal may be unstable against one.", "The hull is built from a list of measured and predicted phases of these elements, in the same method. Most of those were relaxed by a learned potential and then loosely by DFT, which in a few left the potential's cell as it was.", "In our tests the cohesive energies of 22 transition metals missed by 0.4 eV per atom on average, and a compound carries its elements' errors in proportion.", "The states at the Fermi level are averaged over about 0.1 eV.", "The formation energy is relative to ferromagnetic bcc Fe and ferromagnetic fcc Co (lower in r²SCAN than its usual form).", "r²SCAN puts the magnetic metals Cr, Fe and Co too low in energy beside many of their compounds, so one that has been made can seem unstable, most of all where that element is among its competing phases. In our tests, the formation energies of CoSb, Co₂P, Zr₂Co, HfCo₂, FeGe, FeSi and Cr₃Si lay about 0.1 to 0.2 eV per atom above measured ones, but those of Pt's alloys with Cr or Fe (CrPt₃, FePt, FePt₃ and Fe₃Pt) lay about as far below.", "r²SCAN can give a metal moments that are too large, or that the real one lacks, and can choose the wrong order."], "values": {"formation_energy_eV_per_atom": -0.116, "energy_above_hull_meV_per_atom": 49, "cohesive_energy_eV_per_atom": 4.8, "band_gap_eV": 0.0, "states_at_fermi_level_per_eV_per_atom": 0.35, "unenhanced_sommerfeld_coefficient_mJ_per_K2_per_mol_of_atoms": 0.83, "density_g_per_cm3": 8.24, "volume_Å3_per_atom": 11.46, "magnetic_order": "ferromagnetic", "kind_of_order_is_decided_in_this_method": true, "net_moment_μB_per_formula_unit": 7.32, "dimensions_of_bonding": 3, "is_polar": false, "nearest_neighbours_Å": {"Fe–Co": 2.45}, "neighbours": {"Fe": "6 Co (3 at 2.45 and 3 at 2.86 Å) and 8 Fe (2 at 2.47, 3 at 2.48 and 3 at 2.81 Å)", "Co": "12 Fe (6 at 2.45 and 6 at 2.86 Å) and 2 Co at 2.47 Å"}, "lowest_mixture_of_other_formulas": [{"formula": "Fe5Co3", "space_group": "Im-3m", "share_of_atoms": 0.533, "formation_energy_eV_per_atom": -0.182, "structure_is_from": "the Materials Project"}, {"formula": "Fe5Co2", "space_group": "R-3m", "share_of_atoms": 0.467, "formation_energy_eV_per_atom": -0.146, "structure_is_from": "Alexandria"}], "energy_above_that_mixture_meV_per_atom": 49}, "structure": {"cell": {"a": 4.008, "c": 2.471}, "sites": [["Fe", "2d", "1/3", "2/3", 0.3215], ["Co", "1a", 0, 0, 0]], "relaxed_in": "r²SCAN", "before_relaxation": {"source": "a calculated one from the Alexandria database", "space_group": "P-3m1", "cell": {"a": 4.018, "c": 2.47}, "sites": [["Fe", "2d", "1/3", "2/3", 0.3285], ["Co", "1a", 0, 0, 0]]}}, "notes_on_the_results": {"notes": ["Another structure of this formula, one from Alexandria in space group Cmmm, lies 47 meV per atom below the crystal. That structure has a formation energy of −0.163 eV per atom and 11.4 Å³ per atom, and is listed with 6 atoms in its primitive cell. On its own mesh of k-points, that structure's gap is zero in r²SCAN."]}, "run_times": {"relaxation_and_ground_state": ["The learned potential PET-OMat, first guess at the structure, which DFT may not use (3 atoms): 10 s on 4 vCPUs (AMD EPYC).", "r²SCAN single point, 15 runs: from 6 s (3 atoms, 243 k-points, spin-polarised) to 28 s (6 atoms, 1,260 k-points, spin-polarised) on 4 vCPUs (Intel Xeon), summing to 4.0 min.", "r²SCAN single point, 3 runs (spin-polarised): from 18 s (12 atoms, 288 k-points, light settings) to 32 s (12 atoms, 675 k-points) on 16 vCPUs (Intel Xeon), summing to 69 s.", "r²SCAN relaxation (3 atoms, 1,125 k-points, spin-polarised, 5 steps): 17 s on 4 vCPUs (Intel Xeon).", "r²SCAN relaxation, 7 runs (spin-polarised): from 16 s (3 atoms, 6,561 k-points, 9 steps) to 55 s (12 atoms, 288 k-points, 8 steps) on 16 vCPUs (Intel Xeon), summing to 3.3 min.", "r²SCAN single point with band energies (3 atoms, 6,561 k-points, bands at 642 k-points, spin-polarised): 12 s on 16 vCPUs (Intel Xeon).", "Together these used 92 vCPU-minutes."]}}